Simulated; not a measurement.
{"formula": "CsNiPu2S4", "space_group": "Cmcm", "property": "plasma frequency and Fermi velocity", "method": {"name": "r²SCAN", "program": "The DFT code and BoltzTraP2 26.3.1", "known_error": "In our tests on 28 metals, its plasma frequencies missed the measured ones by 13% in the median and were mostly too high, most of all in the magnets Fe and FeSn, at 1.7 and 2.6 times the measured."}, "notes": ["BoltzTraP2 interpolated the bands from 258 irreducible k-points. The sums over the Fermi surface are at 300 K, without spin–orbit coupling. The plasma frequency is Drude's, unscreened. All electrons are taken to have one mean free path λ, which isn't calculated. Correlations that make electrons heavier are left out.", "In reality an actinide's 5f bands are much changed by spin–orbit coupling and by correlation, which are left out, so these figures are only a rough guide wherever those bands reach the Fermi level.", "These are the figures of the magnetic order that is given, and can change much with that order.", "The remaining notes are on the crystal's structure and ground state.", "A partly filled 5f shell has several states in r²SCAN, and a calculation can end in one that is up to 0.1 eV per atom above the lowest, with another gap and another ranking of the magnetic orders. In our tests, r²SCAN's volumes for metals with moments on plutonium ran from 6% too small to 10% too large.", "The ground state's moments on plutonium are the spins alone, without the orbital moments that spin–orbit coupling brings. The real moments on plutonium, and their order, may be quite different, and in many such metals they vanish.", "DFT can miss strong correlation in the 5f bands of plutonium, so the real states at the Fermi level may be quite different.", "Without a U, r²SCAN can turn an insulating sulfide or selenide with moments into a metal, as r²SCAN did GaV₄S₈ in our tests, though most such metals had no gap in HSE06 either.", "r²SCAN can give a metal moments that are too large, or that the real one lacks, and can choose the wrong order."], "caution": "The crystal's structure or ground state is in some doubt; see the notes after the results.", "structure": {"cell": {"a": 4.055, "b": 14.299, "c": 13.815}, "sites": [["Cs", "4c", 0, 0.1017, 0.25], ["Ni", "4c", 0, 0.832, 0.25], ["Pu", "8f", 0, 0.366, 0.0574], ["S", "4a", 0, 0, 0], ["S", "4c", 0, 0.4086, 0.25], ["S", "8f", 0, 0.2538, 0.6104]], "relaxed_in": "r²SCAN", "starting_structure": "a calculated one from the Alexandria database"}, "values": {"plasma_frequency_eV": 0.99, "rms_fermi_velocity_1e5_m_per_s": 1.63, "resistivity_times_mean_free_path_1e-16_ohm_m2": 87.2, "lowest_plasma_frequency_eV": 0.56, "highest_plasma_frequency_eV": 1.22, "resistivity_times_mean_free_path_along_best_axis_1e-16_ohm_m2": 55.2, "resistivity_times_mean_free_path_along_worst_axis_1e-16_ohm_m2": 238, "spin_polarisation_of_current_percent": 100}, "ground_state": {"method": "r²SCAN", "program": "dft", "energy_above_hull_meV_per_atom": 1, "magnetic_order": "ferrimagnetic", "kind_of_order_is_decided_in_this_method": false}, "notes_on_the_results": {"notes": ["The plasma frequency is 1.22 eV along a, 1.07 along c and 0.56 along b, with a root mean square of 0.99.", "The resistivity times λ is 55.2 × 10⁻¹⁶ Ω m² along a, 82.9 along c and 238 along b, with a harmonic mean of 87.2.", "The mean plasma frequency is 0.99 eV for the majority spin and 0.00 eV for the minority spin, which add in squares. In these sums the two spins have 0.35 and 0.00 states per eV and atom. With one relaxation time, the current's spin polarisation is 100%, in favour of the majority spin.", "The remaining notes are on the crystal's structure and ground state.", "The magnetic order is undecided, since the lowest states are too close to rank with confidence."]}, "run_times": {"this_property": ["r²SCAN single point with band energies, 5 runs (16 atoms, 240 k-points, spin-polarised): from 98 s (bands at 50 k-points) to 6.5 min (bands at 320 k-points) on 16 vCPUs, summing to 20 min.", "BoltzTraP2, band interpolation and Boltzmann transport, 3 runs (16 atoms, 16 bands): from 3 s (124 irreducible k-points) to 4 s (50 irreducible k-points) on 4 vCPUs, summing to 10 s.", "Together these used 5.3 vCPU-hours."]}}